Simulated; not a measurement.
{"formula": "C5H10Ag2N4S2", "space_group": "P2/c", "property": "effective masses", "method": {"name": "r²SCAN+rVV10 without spin–orbit coupling or phonons, as the bare bands' conductivity masses, averaged over each edge's carriers at 300 K", "program": "The DFT code and BoltzTraP2 26.3.1", "known_error": "We have no test on bands as narrow as its holes', whose masses depend strongly on the functional, and whose real carriers often hop as small polarons, while in our tests the electrons' masses of 12 semiconductors were 8% off HSE06's."}, "notes": ["A carrier's mass is the harmonic mean over directions.", "The distance to the next band is the least at one k-point, among the states within 0.1 eV of the edge.", "Coordinates of k are in the reciprocal axes of the conventional cell.", "The remaining notes are on the crystal's structure and ground state.", "r²SCAN+rVV10 puts Cu's and Ag's filled d levels too high, so such a compound's gap is typically 0.6 to 1.1 eV too narrow, and can close."], "structure": {"cell": {"a": 5.809, "b": 6.371, "c": 14.081, "beta": 92.18}, "sites": [["Ag", "4g", 0.3997, 0.2178, 0.0407], ["C", "2e", 0, 0.365, 0.25], ["C", "4g", 0.1102, 0.2158, 0.5694], ["C", "4g", 0.1735, 0.2351, 0.3084], ["N", "4g", 0.0657, 0.254, 0.9704], ["N", "4g", 0.3249, 0.3689, 0.3692], ["H", "4g", 0.0935, 0.4679, 0.2022], ["H", "4g", 0.0866, 0.1252, 0.3546], ["H", "4g", 0.225, 0.4516, 0.4141], ["H", "4g", 0.2803, 0.1423, 0.2619], ["H", "4g", 0.3997, 0.4813, 0.3292], ["S", "4g", 0.357, 0.1659, 0.6248]], "relaxed_in": "r²SCAN+rVV10", "starting_structure": "a measured one from the Crystallography Open Database"}, "values": {"electron_mass_mₑ": 1.9, "electron_masses_by_direction_mₑ": {"at 28° from [101]": 1.3, "at 17° from [10−1]": 1.9, "along b": 4.0}, "electron_mass_within_layers_mₑ": 1.5, "electron_density_of_states_mass_mₑ": 2.1, "effective_density_of_conduction_states_at_300_K_per_cm3": 7.9e+19, "conduction_bottom_at": "Γ", "distance_to_the_next_conduction_band_eV": 0.05, "hole_mass_mₑ": 3.4, "hole_masses_by_direction_mₑ": {"at 25° from the normal to the bc plane": 1.5, "along b": 8.9, "at 3° from [10−1]": 11}, "hole_mass_within_layers_mₑ": 2.6, "hole_density_of_states_mass_mₑ": 9.0, "effective_density_of_valence_states_at_300_K_per_cm3": 6.7e+20, "valence_top_at": "near k = (0.37, 0.46, −0.04)", "distance_to_the_next_valence_band_eV": 0.0}, "ground_state": {"method": "r²SCAN+rVV10", "program": "dft", "energy_above_hull_meV_per_atom": 178, "magnetic_order": "none"}, "notes_on_the_results": {"notes": ["The interpolation failed our checks on a uniform k-mesh of 96 points, so these masses are from one of 288, with any finer points near the band edges."]}, "run_times": {"this_property": ["r²SCAN+rVV10 single point with band energies, 14 runs (46 atoms, 24 k-points): from 7 s (bands at 1 k-point) to 94 s (bands at 768 k-points) on 16 vCPUs (AMD EPYC), summing to 10 min.", "BoltzTraP2, band interpolation and Boltzmann transport (46 atoms, 9 bands, 705 irreducible k-points): 24 s on 4 vCPUs (AMD EPYC).", "BoltzTraP2, band interpolation and Boltzmann transport (46 atoms, 9 bands, 2,167 irreducible k-points): 89 s on 32 vCPUs (Intel Xeon).", "Together these used 3.5 vCPU-hours."]}}